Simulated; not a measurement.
{"formula": "Ca", "space_group": "Im-3m", "property": "surface energy and work function", "of": {"face": "(2 1 1)", "termination": "Ca, with Ca at 1.81 Å beneath it as cut"}, "method": {"name": "r²SCAN on a slab", "program": "dft", "known_error": "In our r²SCAN tests, work functions were 0.2 eV too low on average and up to 0.7 (37 faces of 16 crystals), and five elements' mean surface energies within 21% of measurement; compounds' are untested."}, "notes": ["The surface stress is rough: in our test on one face of a metal, it went from 0.8 to 1.9 N/m with the mesh and the thickness.", "The cut breaks 16.7 Ca–Ca (3.83 Å) bonds per nm², for the two new faces together.", "The slab is bare and stoichiometric. A learned potential (PET-OMat) chose its cut and starting positions, from which r²SCAN relaxed it. A reconstruction may have been missed, and no other thickness was tried.", "The remaining notes are on the crystal's structure and ground state.", "A real form can lie above another if it is made at high pressure or temperature. DFT can also misrank two forms, as r²SCAN puts rutile above anatase, and hcp Co above bcc."], "caution": "The crystal's structure or ground state is in some doubt; see the notes after the results.", "values": {"surface_energy_J_per_m2": 0.56, "work_function_eV": 2.8, "tensile_surface_stress_averaged_over_directions_N_per_m": -0.2, "outer_atoms_move_out_from_slab_middle_A": {"Ca": -0.3}}, "measured": ["Measured on Ca (Fm-3m): work function 2.8 eV (polycrystal, averaged literature data).", "Measured on Ca (Fm-3m): work function 2.9 eV (approximate).", "Measured on Ca (Fm-3m): work function 2.87 eV."], "structure": {"cell": {"a": 4.426}, "sites": [["Ca", "2a", 0, 0, 0]], "relaxed_in": "r²SCAN", "starting_structure": "a measured one from the Crystallography Open Database", "slab": {"atoms": 9, "thickness_A": 16.3, "surface_cell": {"a": 3.83, "b": 6.26, "gamma": 90.0}}}, "ground_state": {"method": "r²SCAN", "program": "dft", "energy_above_hull_meV_per_atom": 16, "magnetic_order": "none"}, "notes_on_the_results": {"notes": ["Another cut of this face gives 0.56 J/m².", "The remaining notes are on the crystal's structure and ground state.", "Another structure of this formula, a measured one (COD 9011033) in space group Fm-3m, lies 16 meV per atom below the crystal."]}, "run_times": {"this_property": ["The learned potential PET-OMat, first guess at the structure, which DFT may not use (1 atom): 9 s on 4 vCPUs (AMD EPYC).", "The learned potential PET-OMat, screening and relaxations of candidate slabs, 3 runs (at most 112 atoms): from 18 s (1 face) to 33 s (7 faces) on 16 vCPUs (AMD EPYC), summing to 71 s.", "r²SCAN relaxation in a fixed cell, 2 runs (cell with vacuum): 17 s (7 atoms, 81 k-points, 2 steps) and 20 s (5 atoms, 100 k-points, 3 steps) on 4 vCPUs (AMD EPYC).", "r²SCAN relaxation in a fixed cell, 2 runs (cell with vacuum, 4 steps): 18 s (9 atoms, 60 k-points) and 47 s (18 atoms, 30 k-points) on 16 vCPUs (AMD EPYC).", "r²SCAN single point, 5 runs: from 13 s (1 atom, 4,725 k-points) to 22 s (5 atoms, 225 k-points, cell with vacuum) on 4 vCPUs (AMD EPYC), summing to 84 s.", "r²SCAN single point, 3 runs: from 16 s (9 atoms, 135 k-points, cell with vacuum) to 55 s (18 atoms, 75 k-points, cell with vacuum) on 16 vCPUs (AMD EPYC), summing to 87 s.", "Together these used 68 vCPU-minutes.", "These runs were for 4 cuts of its faces together."]}}